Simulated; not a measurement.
{"formula": "Sr2ZnBi2", "space_group": "Cmc2_1", "property": "spin–orbit splittings at the band edges", "method": {"name": "r²SCAN with spin–orbit coupling", "program": "dft", "known_error": "In our tests on 11 semiconductors with no atom heavier than tellurium, r²SCAN's split-off energies were typically 5% under the measured ones (in Carrier and Wei, arXiv:cond-mat/0403409), while its gaps are usually too narrow, and its spin splittings have had only one test against measurement (Sakano et al., arXiv:1205.3005)."}, "notes": ["The bands, and so the gap, were made self-consistent with spin–orbit coupling, with no atom moved.", "The remaining notes are on the crystal's structure and ground state.", "Without spin–orbit coupling, the gap in r²SCAN+rVV10 of a compound of Pb, Bi or Po can be far wider than the real one, as it is in PbTe and Bi₂Te₃.", "With spin–orbit coupling a gap in r²SCAN+rVV10 is usually too narrow, so it needn't be nearer the real one than the gap without."], "values": {"r²SCAN_gap_without_the_coupling_eV": 0.31, "r²SCAN_gap_with_the_coupling_eV": 0.0}, "structure": {"cell": {"a": 4.759, "b": 17.788, "c": 7.866}, "sites": [["Sr", "4a", 0, 0.0222, 0], ["Sr", "4a", 0, 0.207, 0.3147], ["Zn", "4a", 0, 0.4122, 0.1533], ["Bi", "4a", 0, 0.1652, 0.7371], ["Bi", "4a", 0, 0.4312, 0.7837]], "relaxed_in": "r²SCAN+rVV10", "starting_structure": "a calculated one from the Open Quantum Materials Database"}, "ground_state": {"method": "r²SCAN+rVV10", "program": "dft", "energy_above_hull_meV_per_atom": 20, "magnetic_order": "none"}, "notes_on_the_results": {"notes": ["With the coupling any gap is under 0.05 eV in this functional, so there are no band edges to tell of.", "The remaining notes are on the crystal's structure and ground state.", "The crystal lies 20 meV per atom above another structure of this formula, one built by analogy with a form of Ba₂ZnBi₂, in space group Ibam."]}, "run_times": {"this_property": ["r²SCAN single point, 2 runs (10 atoms): 11 s (36 k-points) and 24 s (144 k-points) on 4 vCPUs.", "r²SCAN single point with band energies (10 atoms, 80 k-points, bands at 102 k-points): 18 s on 16 vCPUs (AMD EPYC).", "r²SCAN single point with band energies, 2 runs (10 atoms, 80 k-points): 18 s (bands at 7 k-points) and 27 s (bands at 14 k-points) on 4 vCPUs.", "r²SCAN+SOC single point with band energies (10 atoms, 48 k-points, with a search for the band edges over many further k-points): 55 s on 16 vCPUs (AMD EPYC).", "Together these used 25 vCPU-minutes."]}}